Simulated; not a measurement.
{"formula": "Ti2MnFe", "space_group": "Fm-3m", "property": "magnetic ground state among collinear orders", "method": {"name": "r²SCAN", "program": "dft", "known_error": "On metals of V to Ni other than oxides and halides in our tests, it told rightly whether a magnet has a net moment or is an antiferromagnet in 82 of 96, made strong magnets' net moments 14% too large on average, and gave moments to 13 of 22 that have no magnetic order. Its competing phases and elements may have used any of our builds. Put on one zero, their energies agreed within 0.13 meV per atom in nine of ten, but about one magnetic run in fifty ended in another state."}, "notes": ["The moments are spins alone, and a site's is that within a sphere whose radius is about 0.4 of its atom's shortest bond.", "Moments that are too large can reverse the polarisation's sign, as they do in iron.", "r²SCAN puts the magnetic metals Cr, Fe and Co too low in energy beside many of their compounds, so one that has been made can seem unstable, most of all where that element is among its competing phases.", "In our tests r²SCAN made most magnetic metals' net moments too large, a few by over half. A weak moment can be several times too large, and even a large one may not be real."], "caution": "Some of these results are doubtful; see the notes after them.", "structure": {"cell": {"a": 6.085}, "sites": [["Ti", "8c", 0.25, 0.25, 0.25], ["Mn", "4a", 0, 0, 0], ["Fe", "4b", 0.5, 0.5, 0.5]], "relaxed_in": "r²SCAN", "starting_structure": "a calculated one from the Open Quantum Materials Database"}, "values": {"magnetic_order": "ferrimagnetic", "kind_of_order_is_decided_in_this_method": true, "net_moment_μB_per_formula_unit": 1.92, "magnetisation_T": 0.4, "site_moments_μB": {"Ti": -0.98, "Mn": 2.65, "Fe": 2.18}, "spin_polarisation_at_fermi_level_percent": -46, "list_of_orders": [{"order": "the ground state's order (spins opposed in all of the Mn–Ti pairs at 2.63 Å and none of the Fe–Mn pairs at 3.03 Å)", "energy_meV_per_magnetic_atom": 0}, {"order": "spins opposed in 1/3 of the Fe–Mn pairs at 3.03 Å (no moment on Ti, 1.9 μB on Mn and 1.7 μB on Fe)", "energy_meV_per_magnetic_atom": 137}, {"order": "spins opposed in 1/3 of the Fe–Mn pairs at 3.03 Å (no moment on Ti, 1.9 μB on Mn and 1.6 μB on Fe)", "energy_meV_per_magnetic_atom": 137}]}, "ground_state": {"method": "r²SCAN", "program": "dft", "energy_above_hull_meV_per_atom": 24}, "notes_on_the_results": {"notes": ["By their coarse meshes of k-points, the list's energies can be several meV off.", "The polarisation is averaged over about 0.1 eV, and is negative since it favours the minority spin.", "This is the lowest state found from 17 collinear starts. The list's distances and energies, per Mn or Fe atom, are from rougher runs with fewer k-points, on the structure relaxed from parallel spins. Some spins of a parallel start turned over by themselves, so there is no relaxed parallel state to compare with. The list leaves out further states, from +144 up."]}}